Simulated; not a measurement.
{"formula": "Cu3TaTe2S2", "space_group": "Cmm2", "property": "band gap under pressure", "method": {"name": "r²SCAN, from cells of slightly less and more volume with the shape and atoms relaxed, at 0 K", "program": "dft", "known_error": "In our tests of r²SCAN on nine mostly stiff crystals without moments, the gap's dE/d ln V was on average 1.0 eV from the measured one and its dE/dP 7 meV per GPa, though a soft crystal's error per GPa can be many times that."}, "notes": ["The slopes leave out spin–orbit coupling, which can change them.", "The remaining notes are on the crystal's structure and ground state.", "r²SCAN puts Cu's and Ag's filled d levels too high, so such a compound's gap is typically 0.6 to 1.1 eV too narrow, and can close."], "values": {"gap_slope_with_pressure_meV_per_GPa": -33.2, "gap_slope_with_log_volume_eV": 1.29, "least_direct_gap_slope_with_log_volume_eV": 1.76, "hydrostatic_bulk_modulus_GPa": 38.7}, "structure": {"cell": {"a": 7.975, "b": 8.298, "c": 5.691}, "sites": [["Cu", "2a", 0, 0, 0], ["Cu", "4c", 0.25, 0.25, 0.4702], ["Ta", "2a", 0, 0, 0.4893], ["Te", "4d", 0.2724, 0, 0.7524], ["S", "4e", 0, 0.2257, 0.2532]], "relaxed_in": "r²SCAN", "starting_structure": "a calculated one, made by putting other elements into a structure from the Materials Project or the Crystallography Open Database and relaxing it with the learned potential PET-OMat"}, "ground_state": {"method": "r²SCAN", "program": "dft", "energy_above_hull_meV_per_atom": 5, "band_gap_eV": 1.4, "band_gap_with_spin_orbit_eV": 1.34, "magnetic_order": "none"}, "notes_on_the_results": {"notes": ["With 2% less and more volume (steps of 0.02 in ln V), and the shape and atoms relaxed, the pressure changes by +0.81 and −0.74 GPa, which is a bulk modulus of 38.7 GPa. Each 1% of volume changes a by 0.24%, b by 0.40% and c by 0.36%.", "The r²SCAN gap changes by −27 meV when squeezed and by +24 meV when stretched, so dE/d ln V is 1.29 eV and dE/dP is −33.2 meV per GPa.", "The least direct gap changes by −37 meV when squeezed and by +34 meV when stretched, so its dE/d ln V is 1.76 eV and its dE/dP is −45.5 meV per GPa."]}, "run_times": {"this_property": ["r²SCAN relaxation in a fixed cell, 6 runs (8 atoms, 200 k-points): from 11 s (1 step) to 21 s (4 steps) on 16 vCPUs, summing to 95 s.", "r²SCAN single point with band energies, 3 runs (8 atoms, 48 k-points): from 19 s (bands at 41 k-points) to 19 s (bands at 36 k-points) on 4 vCPUs (AMD EPYC), summing to 57 s.", "Together these used 29 vCPU-minutes."]}}